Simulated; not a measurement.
{"formula": "AgRhSe2", "space_group": "R-3m", "property": "refractive index and optical absorption", "method": {"name": "r²SCAN by independent particles, moved to HSE06's gap, without excitons, local fields, phonons or spin–orbit coupling", "program": "dft", "known_error": "In our tests on 54 crystals with direct gaps over 1.2 eV, it missed the refractive index measured below the gap by 3% on average, while Abbe numbers were about a quarter too high, and absorption near the edge was often only half the measured."}, "notes": ["The onsets share the error of HSE06's gap. In our tests on 13 compounds of Ru, Rh or Os without moments, to which it gave under 2.3 eV, HSE06's gap was always wider than the measured one, by 0.35 eV on average.", "Coordinates of k are in the reciprocal axes of the conventional cell.", "The remaining notes are on the crystal's structure and ground state.", "r²SCAN puts Cu's and Ag's filled d levels too high, so such a compound's gap is typically 0.6 to 1.1 eV too narrow, and can close."], "caution": "Some of these results are doubtful; see the notes after them.", "structure": {"cell": {"a": 3.705, "c": 22.538}, "sites": [["Ag", "3a", 0, 0, 0], ["Rh", "3b", 0, 0, 0.5], ["Se", "6c", 0, 0, 0.1105]], "relaxed_in": "r²SCAN", "starting_structure": "a calculated one from the Alexandria database"}, "values": {"refractive_index_at_long_wavelengths": 3.42, "electronic_permittivity": 11.7, "refractive_index_at_589_nm": 4.45, "refractive_index_at_589_nm_by_polarisation": {"across c": 4.45, "along c": 4.48}, "birefringence_at_long_wavelengths": 0.02, "birefringence_at_589_nm": 0.031, "abbe_number": null, "onset_of_direct_absorption_at_1_per_μm_eV": 1.69, "onset_above_band_gap_eV": 0.81, "onset_of_direct_absorption_at_10_per_μm_eV": 1.81, "direct_absorption_at_589_nm_per_μm": 22, "efficiency_of_an_ideal_solar_cell_0.5_μm_thick_by_direct_absorption_percent": 12.0}, "ground_state": {"method": "r²SCAN", "program": "dft", "energy_above_hull_meV_per_atom": 30, "magnetic_order": "none"}, "notes_on_the_results": {"notes": ["Every transition is moved up by 0.72 eV, which makes the least direct gap 1.69 eV, as in HSE06. The band gap in HSE06 is 0.88 eV, and without phonons nothing is absorbed between the two.", "The transition across r²SCAN's least direct gap, at a point near k = (0.02, 0.27, 0.89), is weak: its Kane energy 2|p|²/m is 0.95 eV, as a mean over polarisations (0.49 across c and 1.9 along c). The first transition at that point whose mean Kane energy is 1 eV or more lies 1.03 eV higher.", "Up to 9 eV, the mean ε₂, smoothed, has peaks of 15 at 3.3 eV, 11 at 4.6 eV and 4.1 at 8.1 eV.", "Light of 589 nm lies above the direct gap, so the index there is the real part of a complex one, which we haven't tested and which can change fast with the wavelength. The mean index doesn't rise from 656 nm to 486, where it is 4.37 and 3.91, so it has no Abbe number.", "Sunlight (AM1.5G) offers 52.1 mA/cm² above the band gap of 0.88 eV, of which a film 500 nm thick on a mirror, with no reflection at its front, absorbs 22.8 by direct transitions. With only the radiative loss of a perfect absorber with that gap, a film's efficiency would be 12.0%. With so indirect a gap a real film also absorbs with a phonon's help, as silicon does, and could be far more efficient.", "Spin–orbit coupling, which is left out, narrows the band gap by 0.10 eV, and may move the onsets by as much."]}, "run_times": {"this_property": ["HSE06 single point with band energies (4 atoms, 200 k-points, bands at 3 k-points): 15 s on 16 vCPUs (AMD EPYC).", "HSE06 single point (4 atoms, 200 k-points): 18 s on 16 vCPUs (AMD EPYC).", "r²SCAN single point with independent-particle optics, 2 runs (4 atoms, 432 k-points): 7 s (1 k-point for the optics, 12 empty bands) and 4.1 min (23 empty bands) on 4 vCPUs (AMD EPYC).", "Together these used 26 vCPU-minutes."]}}